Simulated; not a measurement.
{"formula": "NaHCl2", "space_group": "R-3m", "property": "band gap", "method": {"name": "HSE06, without phonons or spin–orbit coupling, but for the values that name the coupling", "program": "dft"}, "notes": ["HSE06's band edges were sought on its k-mesh, at points where the ground state's bands lie at or near their edges, and where its own levels pointed to a narrower gap. So a place that symmetry doesn't fix is usually taken from those bands, and is only rough.", "Coordinates of k are in the reciprocal axes of the conventional cell."], "values": {"band_gap_eV": 6.8, "gap_type": "indirect, but nearly direct", "valence_top_at": "near k = (0.09, 0.09, 0)", "conduction_bottom_at": "Γ", "least_direct_gap_eV": 6.81, "least_direct_gap_at": "Γ", "band_gap_with_spin_orbit_eV": 6.79}, "structure": {"cell": {"a": 4.22, "c": 17.721}, "sites": [["Na", "3a", 0, 0, 0], ["H", "3b", 0, 0, 0.5], ["Cl", "6c", 0, 0, 0.4125]], "relaxed_in": "r²SCAN", "starting_structure": "a calculated one from the Alexandria database"}, "ground_state": {"method": "r²SCAN", "program": "dft", "energy_above_hull_meV_per_atom": 28, "band_gap_eV": 6.24, "magnetic_order": "none"}, "notes_on_the_results": {"notes": ["At their nearest, the two edges' k-points lie 0.26 Å⁻¹ apart.", "The gap with spin–orbit coupling is HSE06's, less the 0.01 eV that the coupling takes from the gap in r²SCAN on this structure."], "on_the_method": {"known_error": "In our tests on 19 halides to which it gave over 6 eV, HSE06 was 2 eV narrower than the measured gap on average."}}, "run_times": {"this_property": ["HSE06 single point with band energies (4 atoms, 108 k-points, bands at 4 k-points): 9 s on 16 vCPUs (Intel Xeon).", "r²SCAN+SOC single point with band energies (4 atoms, 108 k-points, with a search for the band edges over many further k-points): 4 s on 16 vCPUs (Intel Xeon).", "Together these used 3.5 vCPU-minutes.", "Of these, the runs added for a study of the band edges with spin–orbit coupling (methods run: r²SCAN+SOC) used 64 vCPU-seconds.", "A calculation may also rest on runs that weren't added for it."]}}